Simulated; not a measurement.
{"formula": "Co5Rh", "space_group": "C2/m", "property": "plasma frequency and Fermi velocity", "method": {"name": "r²SCAN", "program": "The DFT code and BoltzTraP2 26.3.1", "known_error": "In our tests on 28 metals, its plasma frequencies missed the measured ones by 13% in the median and were mostly too high, most of all in the magnets Fe and FeSn, at 1.7 and 2.6 times the measured."}, "notes": ["BoltzTraP2 interpolated the bands from 2321 irreducible k-points. The sums over the Fermi surface are at 300 K, without spin–orbit coupling. The plasma frequency is Drude's, unscreened. All electrons are taken to have one mean free path λ, which isn't calculated. Correlations that make electrons heavier are left out.", "These are the figures of the magnetic order that is given, and can change much with that order.", "The remaining notes are on the crystal's structure and ground state.", "r²SCAN puts the magnetic metals Cr, Fe and Co too low in energy beside many of their compounds, so one that has been made can seem unstable, most of all where that element is among its competing phases.", "r²SCAN can give a metal moments that are too large, or that the real one lacks, and can choose the wrong order."], "caution": "The crystal's structure or ground state is in some doubt; see the notes after the results.", "structure": {"cell": {"a": 9.033, "b": 2.826, "c": 5.759, "beta": 108.52}, "sites": [["Co", "2a", 0, 0, 0], ["Co", "4i", 0.3229, 0, 0.6732], ["Co", "4i", 0.3311, 0, 0.1522], ["Rh", "2c", 0, 0, 0.5]], "relaxed_in": "r²SCAN", "starting_structure": "a calculated one from the Alexandria database"}, "values": {"plasma_frequency_eV": 6.47, "rms_fermi_velocity_1e5_m_per_s": 4.69, "resistivity_times_mean_free_path_1e-16_ohm_m2": 6.92, "lowest_plasma_frequency_eV": 6.28, "highest_plasma_frequency_eV": 6.73, "resistivity_times_mean_free_path_along_best_axis_1e-16_ohm_m2": 6.31, "resistivity_times_mean_free_path_along_worst_axis_1e-16_ohm_m2": 7.6, "spin_polarisation_of_current_percent": 35}, "ground_state": {"method": "r²SCAN", "program": "dft", "energy_above_hull_meV_per_atom": 10, "magnetic_order": "ferromagnetic"}, "notes_on_the_results": {"notes": ["The plasma frequency is 6.73 eV at 3° from the normal to the bc plane, 6.40 at 3° from c and 6.28 along b, with a root mean square of 6.47.", "The resistivity times λ is 6.31 × 10⁻¹⁶ Ω m² along b, 6.98 at 4° from [101] and 7.60 at 22° from [10−1], with a harmonic mean of 6.92.", "The mean plasma frequency is 5.32 eV for the majority spin and 3.69 eV for the minority spin, which add in squares. In these sums the two spins have 0.13 and 0.72 states per eV and atom, with root-mean-square velocities of 9.97 and 2.90 × 10⁵ m/s. With one relaxation time, the current's spin polarisation is 35%, in favour of the majority spin.", "The remaining notes are on the crystal's structure and ground state.", "The crystal's relaxation began in space group Cm with 6 atoms in the primitive cell, and ended within 0.03 Å of the higher symmetry of space group C2/m.", "The ground state leaves out spin–orbit coupling, which is strong on Rh, and can change or remove the moments, and with them the order and any gap."]}, "run_times": {"this_property": ["r²SCAN single point with band energies, 9 runs (6 atoms, 1,152 k-points, spin-polarised): from 18 s (bands at 427 k-points) to 25 s (bands at 320 k-points) on 16 vCPUs (AMD EPYC), summing to 3.3 min.", "BoltzTraP2, band interpolation and Boltzmann transport, 3 runs (6 atoms, 17 bands): from 32 s (314 irreducible k-points) to 60 s (2,321 irreducible k-points) on 4 vCPUs (Intel Xeon), summing to 2.1 min.", "Together these used 61 vCPU-minutes."]}}